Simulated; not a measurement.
{"formula": "Sc4Sb2PSe", "space_group": "P2/m", "property": "Mössbauer parameters", "of": {"nucleus": "121Sb"}, "method": {"name": "r²SCAN", "program": "dft", "known_error": "In our tests its isomer shifts missed 16 measured ones by 0.5 mm/s on average, and its quadrupole couplings missed 83 measured ones of various elements, three of them Sb's, by 10% in the median."}, "notes": ["The parameters are for atoms at rest. Velocities are for the γ ray of 37.13 keV. The coupling is eQVzz, for the ground level's tabulated quadrupole moment Q of −543 mb (Stone, IAEA, INDC(NDS)-0833, 2021). A site's number counts its element's sites in the structure's order.", "The isomer shift is against InSb, from the density at the nucleus by a straight line that is fitted to the measured shifts of 16 sites. In our tests that line put InSb itself at +0.47 mm/s, and not at zero. How well it ranks similar crystals hasn't been tested.", "Spin–orbit coupling is left out, which can move the gradients at and beside Sb. In our tests it moved some heavy elements' by next to nothing, and Bi's in Bi₂Se₃ by over half."], "caution": "Some of these results are doubtful; see the notes after them.", "values": {"sites": {"Sb1": {"isomer_shift_mm_per_s": 1.37, "quadrupole_coupling_mm_per_s": 0.57, "Vzz_1e21_V_per_m2": -1.3, "asymmetry": 0.1, "Vzz_axis": "along c"}, "Sb2": {"isomer_shift_mm_per_s": 1.31, "quadrupole_coupling_mm_per_s": 0.68, "Vzz_1e21_V_per_m2": -1.54, "asymmetry": 0.1, "Vzz_axis": "at 46° to its shortest bond (to Sc)"}}, "mean_isomer_shift_mm_per_s": 1.34}, "structure": {"cell": {"a": 6.869, "b": 3.96, "c": 6.95, "beta": 109.08}, "sites": [["Sc", "2m", 0.2331, 0, 0.7258], ["Sc", "2n", 0.246, 0.5, 0.2682], ["Sb", "1a", 0, 0, 0], ["Sb", "1e", 0.5, 0.5, 0], ["P", "1f", 0, 0.5, 0.5], ["Se", "1g", 0.5, 0, 0.5]], "relaxed_in": "r²SCAN", "starting_structure": "a calculated one from the Alexandria database"}, "ground_state": {"method": "r²SCAN", "program": "dft", "energy_above_hull_meV_per_atom": 55, "magnetic_order": "none"}, "notes_on_the_results": {"notes": ["At Sb2, a coarser mesh of k-points changes the quadrupole coupling by 0.07 mm/s.", "By Löwdin's projections, Sb1's valence shell holds 1.57 s and 4.05 p electrons, of which the p orbital along the axis of Vzz holds 1.36 electrons, and the two across it 1.34 each on average; Sb2's valence shell holds 1.61 s and 4.08 p electrons, of which the p orbital along the axis of Vzz holds 1.38 electrons, and the two across it 1.35 each on average. These counts move charge from anions to cations, so they compare only between sites with like neighbours, and to about 0.03 electron. In our tests an imbalance of under 0.2 electron followed the gradient poorly. In a few test crystals an s electron was worth about −19 mm/s of shift, and a p electron +1."]}, "run_times": {"this_property": ["r²SCAN single point with electric field gradients, 2 runs (8 atoms): 19 s (1,008 k-points) and 34 s (2,200 k-points) on 16 vCPUs (AMD EPYC).", "r²SCAN single point (8 atoms, 490 k-points): 13 s on 16 vCPUs (AMD EPYC).", "Together these used 18 vCPU-minutes."]}}